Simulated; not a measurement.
{"formula": "BiRhO3", "space_group": "Pnma", "property": "surface energy and band edges", "of": {"face": "(0 1 0)", "terminations": ["O, with Rh at 0.33 Å beneath it as cut", "BiO, with O at 1.61 Å beneath it as cut"]}, "method": {"name": "r²SCAN on a slab", "program": "dft"}, "notes": ["The cut breaks 12.7 Bi–O (2.33 to 2.59 Å) and 6.4 Rh–O (2.05 Å) bonds per nm², besides 6.4 Bi–O (2.74 Å) contacts, for the two new faces together.", "The slab's two sides differ, so its energy and stress are their means, and any pair of numbers is in the order of the terminations.", "The slab is bare and stoichiometric. A learned potential (PET-OMat) chose its cut.", "The values leave out spin–orbit coupling.", "The remaining notes are on the crystal's structure and ground state.", "A real form can lie above another if it is made at high pressure or temperature. DFT can also misrank two forms, as r²SCAN puts rutile above anatase, and hcp Co above bcc."], "caution": "Some of these results are doubtful; see the notes after them.", "values": {"mean_surface_energy_J_per_m2": null, "ionisation_energy_eV": null, "electron_affinity_eV": null}, "structure": {"cell": {"a": 5.853, "b": 7.756, "c": 5.361}, "sites": [["Bi", "4c", 0.0632, 0.25, 0.4846], ["Rh", "4a", 0, 0, 0], ["O", "4c", 0.4589, 0.25, 0.618], ["O", "8d", 0.1865, 0.5428, 0.6723]], "relaxed_in": "r²SCAN", "starting_structure": "a calculated one from the Materials Project", "slab": {"atoms": 60, "thickness_A": 23.3, "surface_cell": {"a": 5.36, "b": 5.85, "gamma": 90.0}}}, "ground_state": {"method": "r²SCAN", "program": "dft", "energy_above_hull_meV_per_atom": 26, "magnetic_order": "none"}, "notes_on_the_results": {"notes": ["As cut, the slab has an electric field inside, from a polar cut or from charge that passes between its sides, and it wasn't relaxed. Another termination of this face needn't have one. Such a field tilts a slab's levels, and makes its energy depend on its thickness. So its figures are unreliable, and none is given as a value.", "The remaining notes are on the crystal's structure and ground state.", "Another structure of this formula, one built by analogy with a form of CaRhO₃, in space group Cmcm, lies 25 meV per atom below the crystal.", "In our tests on compounds of Rh, Ir, Pd, Pt or Au with oxygen or a halogen, so narrow a gap in r²SCAN was typically 45 to 65% narrower than HSE06's, which may itself be too wide."], "on_the_method": {"known_error": "None applies, since it gives no value."}}, "run_times": {"this_property": ["The learned potential PET-OMat, first guess at the structure, which DFT may not use (20 atoms): 10 s on 4 vCPUs (AMD EPYC).", "The learned potential PET-OMat, screening and relaxations of candidate slabs, 4 runs: from 79 s (at most 128 atoms, 1 face) to 7.4 min (at most 128 atoms, 12 faces) on 16 vCPUs, summing to 15 min.", "r²SCAN relaxation in a fixed cell, 6 runs (cell with vacuum): from 26 s (40 atoms, 15 k-points, 8 steps) to 2.1 min (100 atoms, 12 k-points, 8 steps) on 16 vCPUs, summing to 6.6 min.", "r²SCAN single point, 10 runs: from 16 s (60 atoms, 6 k-points, cell with vacuum) to 2.4 min (60 atoms, 110 k-points, cell with vacuum) on 16 vCPUs, summing to 9.7 min.", "r²SCAN single point, 5 runs: from 14 s (20 atoms, 120 k-points) to 43 s (40 atoms, 9 k-points, cell with vacuum) on 4 vCPUs (Intel Xeon), summing to 2.4 min.", "r²SCAN single point with band energies, 3 runs (cell with vacuum): from 64 s (60 atoms, 24 k-points, bands at 22 k-points) to 3.2 min (100 atoms, 15 k-points, bands at 18 k-points) on 16 vCPUs, summing to 5.6 min.", "r²SCAN single point with band energies, 2 runs (20 atoms, bands at 1 k-point): 13 s (64 k-points) and 13 s (90 k-points) on 4 vCPUs (Intel Xeon).", "HSE06 single point with band energies (20 atoms, 64 k-points, bands at 4 k-points): 62 s on 16 vCPUs (AMD EPYC).", "HSE06 single point, 3 runs (cell with vacuum): from 46 s to 3.6 min (both of those: 40 atoms, 9 k-points) on 16 vCPUs, summing to 7.9 min.", "Together these used 12 vCPU-hours.", "These runs were for 4 cuts of its faces together."]}}